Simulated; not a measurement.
{"formula": "C18H10F2N2O4", "space_group": "P-1", "property": "orbital make-up of the electronic states", "method": {"name": "r²SCAN+rVV10, with Löwdin's projections of the states", "program": "our DFT code", "known_error": "In our tests on 61 crystals, our DFT code and VASP agreed within 0.05 eV on a centre and 1 point on a share nine times in ten, but another choice of orbitals often changes a share by 10 to 60% of itself, and typically moves a centre by 0.1 eV, or by 0.3 for an early metal's d and 0.7 for a metal's p."}, "notes": ["Our DFT code projects the states on free atoms' orbitals, made orthogonal by Löwdin's method, and our own script averages over energy, so counts and shares are approximate.", "A shell's centre is the mean energy of the middle 80% of its filled states, over all its element's atoms, and its marks are the means around their 10% and 90% points. Its count includes its share of the bonds, so a formally empty shell has one too.", "Energies are from the valence-band top, and states are counted down to −12 eV. A shell may have gaps between its marks, so its centre is a mean and needn't be a level. Weight in a distant band can pull a mark far out, and the centre too.", "The shares of the highest filled and the lowest empty state are means over any states that are degenerate with them. Those within 0.3 eV can differ, since a flatter band nearby can outweigh that state.", "The rest of the states lies in shells that aren't named, such as most elements' outer s, or in no orbital, as between the atoms."], "caution": "Some of these results are doubtful; see the notes after them.", "structure": {"cell": {"a": 3.846, "b": 8.81, "c": 11.111, "alpha": 103.88, "beta": 95.15, "gamma": 97.5}, "sites": [["C", "2i", 0.0227, 0.2274, 0.4809], ["C", "2i", 0.0058, 0.8467, 0.9166], ["C", "2i", 0.0376, 0.8164, 0.4119], ["C", "2i", 0.1384, 0.2744, 0.706], ["C", "2i", 0.1905, 0.0331, 0.124], ["C", "2i", 0.1818, 0.8842, 0.034], ["C", "2i", 0.2662, 0.3656, 0.4876], ["C", "2i", 0.3702, 0.4096, 0.7165], ["C", "2i", 0.4404, 0.4592, 0.6077], ["H", "2i", 0.141, 0.3123, 0.2486], ["H", "2i", 0.0849, 0.2358, 0.7886], ["H", "2i", 0.112, 0.8403, 0.6098], ["H", "2i", 0.2242, 0.9212, 0.4153], ["H", "2i", 0.4962, 0.5198, 0.1938], ["O", "2i", 0.0079, 0.7105, 0.8386], ["O", "2i", 0.3491, 0.0654, 0.23], ["N", "2i", 0.3309, 0.409, 0.3833], ["F", "2i", 0.3619, 0.7793, 0.0713]], "relaxed_in": "r²SCAN+rVV10", "starting_structure": "a measured one from the Crystallography Open Database"}, "values": {"filled_shells": {"C 2p": {"electrons_per_atom": 2.5, "centre_eV": -5.5, "lower_mark_eV": -10.0, "upper_mark_eV": -1.2}, "H 1s": {"electrons_per_atom": 0.6, "centre_eV": -6.25, "lower_mark_eV": -10.2, "upper_mark_eV": -3.5}, "O 2p": {"electrons_per_atom": 4.6, "centre_eV": -4.5, "lower_mark_eV": -8.9, "upper_mark_eV": -1.3}, "N 2p": {"electrons_per_atom": 3.5, "centre_eV": -4.86, "lower_mark_eV": -10.2, "upper_mark_eV": -1.3}, "F 2p": {"electrons_per_atom": 5.2, "centre_eV": -6.33, "lower_mark_eV": -9.4, "upper_mark_eV": -3.8}}, "shares_within_0.3_eV_of_the_valence_band_top_percent": {"C 2p": 59, "O 2p": 26, "F 2p": 13, "the rest": 2}, "shares_within_0.3_eV_of_the_conduction_band_bottom_percent": {"C 2p": 55, "O 2p": 33, "N 2p": 9, "F 2p": 1, "the rest": 2}, "shares_of_the_highest_filled_state_percent": {"C 2p": 59, "O 2p": 25, "F 2p": 13, "the rest": 2}, "shares_of_the_lowest_empty_state_percent": {"C 2p": 59, "O 2p": 24, "N 2p": 14, "the rest": 2}}, "ground_state": {"method": "r²SCAN+rVV10", "program": "our DFT code", "energy_above_hull_meV_per_atom": 326, "magnetic_order": "none"}, "notes_on_the_results": {"notes": ["What a shell has below the lowest energy that is counted, as in the 2s bands of N, O and F, is left out, so its count can be short. That limit may run through a band here, so the marks and centres of C 2p, H 1s and N 2p may depend on it.", "The remaining notes are on the crystal's structure and ground state.", "Its volume ends 9% smaller than in the measured structure from which it began. The calculation leaves out thermal and zero-point expansion.", "In our tests on crystals of molecules, so narrow a gap in r²SCAN+rVV10 was typically 25 to 40% narrower than HSE06's, which may itself be too narrow."]}, "run_times": {"this_property": ["Our DFT code, r²SCAN+rVV10 single point with density of states (36 atoms, 63 k-points, 630-point k-mesh for the density of states): 84 s on 16 vCPUs (AMD EPYC)."]}}